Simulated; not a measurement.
{"formula": "Hf2AuC", "space_group": "P6_3/mmc", "property": "relaxed structure and formation energy", "method": {"name": "r²SCAN", "program": "our DFT code", "known_error": "On alloys and other crystals with few anions or none in our tests, it missed measured formation enthalpies by 0.05 eV per atom and volumes by 1.5% on average. Its competing phases and elements may have used any of our builds. Put on one zero, their energies agreed within 0.13 meV per atom in nine of ten, but about one magnetic run in fifty ended in another state."}, "notes": ["A learned potential took the relaxation's first steps, and DFT finished it. No distortion of lower symmetry was looked for, except any that an order of spins or orbitals brings, so the crystal may be unstable against one.", "The values with spin–orbit coupling rest on a further run, with no atom moved. All the others leave it out. In our tests on six compounds, our DFT code and VASP differed by 0.01 eV per atom on average in the coupling's effect on the formation energy.", "The hull is built from a list of measured and predicted phases of these elements, in the same method. Most of those were relaxed by a learned potential and then loosely by DFT, which in a few left the potential's cell as it was.", "In our tests the cohesive energies of 22 transition metals missed by 0.4 eV per atom on average, and a compound carries its elements' errors in proportion.", "The states at the Fermi level are averaged over about 0.1 eV.", "The formation energy is relative to hcp Hf, fcc Au and graphite."], "values": {"formation_energy_eV_per_atom": -0.779, "energy_above_hull_meV_per_atom": 66, "cohesive_energy_eV_per_atom": 6.72, "band_gap_eV": 0.0, "states_at_fermi_level_per_eV_per_atom": 0.74, "unenhanced_sommerfeld_coefficient_mJ_per_K2_per_mol_of_atoms": 1.75, "density_g_per_cm3": 14.35, "volume_Å3_per_atom": 16.38, "magnetic_order": "none", "formation_energy_with_spin_orbit_eV_per_atom": -0.794, "band_gap_with_spin_orbit_eV": 0.0, "states_at_fermi_level_with_spin_orbit_per_eV_per_atom": 0.68, "dimensions_of_bonding": 3, "is_polar": false, "nearest_neighbours_Å": {"Hf–C": 2.29, "Hf–Au": 2.93}, "neighbours": {"Hf": "3 C at 2.29 Å, 3 Au at 2.93 Å and 9 Hf (3 at 3.19 and 6 at 3.28 Å)", "Au": "6 Hf at 2.93 Å and 6 Au at 3.28 Å [anticuboctahedron]", "C": "6 Hf at 2.29 Å [CHf₆ octahedron]"}, "lowest_mixture_of_other_formulas": [{"formula": "Hf7AuC5", "space_group": "Cmcm", "share_of_atoms": 0.65, "formation_energy_eV_per_atom": -0.975, "structure_is_by_analogy": true}, {"formula": "Hf3Au4", "space_group": "I4/mmm", "share_of_atoms": 0.35, "formation_energy_eV_per_atom": -0.602, "structure_is_from": "OQMD"}], "energy_above_that_mixture_meV_per_atom": 66}, "structure": {"cell": {"a": 3.281, "c": 14.05}, "sites": [["Hf", "4f", "1/3", "2/3", 0.5912], ["Au", "2c", "1/3", "2/3", 0.25], ["C", "2a", 0, 0, 0]], "relaxed_in": "r²SCAN", "before_relaxation": {"source": "a calculated one, made by putting other elements into a structure from the Materials Project or the Crystallography Open Database and relaxing it with the learned potential PET-OMat", "space_group": "P6_3/mmc", "cell": {"a": 3.299, "c": 14.046}, "sites": [["Hf", "4f", "1/3", "2/3", 0.5898], ["Au", "2c", "1/3", "2/3", 0.25], ["C", "2a", 0, 0, 0]]}}, "notes_on_the_results": {"notes": ["Through its 3 C, Hf shares edges with 3 Hf, and corners with 9 Hf (Hf–C–Hf 92 to 180°). That count leaves out Au.", "Another structure of this formula, one from OQMD in space group Cmcm, lies 61 meV per atom below the crystal. That structure has a formation energy of −0.840 eV per atom and 16.0 Å³ per atom, and is listed with 8 atoms in its primitive cell. On its own mesh of k-points, that structure's gap is zero in r²SCAN.", "No lower state came from starting with parallel spins."]}, "run_times": {"relaxation_and_ground_state": ["The learned potential PET-MAD, first guess at the structure, which DFT may not use (8 atoms): 11 s on 4 vCPUs (AMD EPYC).", "Our DFT code, r²SCAN single point, 5 runs (8 atoms): from 5 s (363 k-points, light settings) to 14 s (363 k-points, spin-polarised, light settings) on 4 vCPUs, summing to 46 s.", "Our DFT code, r²SCAN relaxation, 2 runs (8 atoms, 5 steps): 10 s (363 k-points) and 23 s (900 k-points) on 4 vCPUs.", "Our DFT code, r²SCAN single point with band energies (8 atoms, 432 k-points, bands at 150 k-points): 33 s on 4 vCPUs (Intel Xeon Platinum 8175M).", "Our DFT code, r²SCAN single point with density of states (8 atoms, 162 k-points, 1,296-point k-mesh for the density of states): 26 s on 4 vCPUs (Intel Xeon Platinum 8375C).", "Our DFT code, r²SCAN+SOC single point with density of states (8 atoms, 162 k-points, 1,296-point k-mesh for the density of states): 50 s on 4 vCPUs (Intel Xeon 6975P-C).", "Together these used 13 vCPU-minutes."]}}